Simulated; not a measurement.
{"formula": "C12H12CdN4O5S", "space_group": "P-1", "property": "electric field gradients and quadrupole couplings", "method": {"name": "r²SCAN+rVV10", "program": "dft", "known_error": "In our tests on 74 crystals, 83 quadrupole couplings of various elements lay typically 10% from the measured ones, and within 25% four times in five, though small ones can be far off."}, "notes": ["The gradients are for atoms at rest. Vzz is the tensor's principal value of largest size. A coupling is the size of eQVzz/h, for the isotope's tabulated quadrupole moment Q (Stone, IAEA, INDC(NDS)-0833, 2021). A site's number counts its element's sites in the structure's order.", "Our tests had no ²H, and no ¹⁴N in a molecule. Where water or a CH₃, NH₃ or NH₄ group turns, a measured coupling is an average, and can be far smaller.", "The remaining notes are on the crystal's structure and ground state.", "The gap in r²SCAN+rVV10 is typically 20 to 30% too narrow, by our tests."], "caution": "Some of these results are doubtful; see the notes after them.", "structure": {"cell": {"a": 7.525, "b": 10.51, "c": 10.694, "alpha": 103.72, "beta": 101.75, "gamma": 107.35}, "sites": [["Cd", "2i", 0.2168, 0.1329, 0.2398], ["C", "2i", 0.0277, 0.156, 0.4944], ["C", "2i", 0.1965, 0.5387, 0.6404], ["C", "2i", 0.1969, 0.3448, 0.0995], ["C", "2i", 0.2303, 0.4863, 0.0863], ["C", "2i", 0.2581, 0.8745, 0.161], ["C", "2i", 0.2638, 0.733, 0.1162], ["C", "2i", 0.275, 0.2203, 0.6753], ["C", "2i", 0.3011, 0.5359, -0.009], ["C", "2i", 0.3221, 0.6767, 0.0088], ["C", "2i", 0.3408, 0.2227, 0.5652], ["C", "2i", 0.3178, 0.7692, 0.7268], ["C", "2i", 0.3877, 0.588, 0.6435], ["O", "2i", 0.1121, 0.9864, 0.8633], ["O", "2i", 0.1494, 0.3235, 0.2031], ["O", "2i", 0.2184, 0.9131, 0.2702], ["O", "2i", 0.2234, 0.2565, 0.0116], ["O", "2i", 0.2929, 0.9545, 0.0903], ["N", "2i", 0.0766, 0.1785, 0.6279], ["N", "2i", 0.1546, 0.6549, 0.6926], ["N", "2i", 0.185, 0.183, 0.4528], ["N", "2i", 0.4618, 0.7322, 0.6976], ["H", "2i", 0.0235, 0.8421, 0.3195], ["H", "2i", 0.0295, 0.6543, 0.7176], ["H", "2i", 0.121, 0.8827, 0.5686], ["H", "2i", 0.0895, 0.4338, 0.6069], ["H", "2i", 0.1462, 0.0862, 0.913], ["H", "2i", 0.1675, 0.9518, 0.9335], ["H", "2i", 0.3362, 0.4712, 0.9122], ["H", "2i", 0.3486, 0.2434, 0.7802], ["H", "2i", 0.3814, 0.7379, 0.9488], ["H", "2i", 0.3282, 0.8749, 0.7749], ["H", "2i", 0.477, 0.5304, 0.6132], ["H", "2i", 0.4877, 0.2493, 0.559], ["S", "2i", 0.1892, 0.6135, 0.1977]], "relaxed_in": "r²SCAN+rVV10", "starting_structure": "a measured one from the Crystallography Open Database"}, "values": {"sites": {"Cd": {"Vzz_1e21_V_per_m2": -5.12, "asymmetry": 0.59}, "C1": {"Vzz_1e21_V_per_m2": -1.75, "asymmetry": 0.06}, "C2": {"Vzz_1e21_V_per_m2": -2.36, "asymmetry": 0.4}, "C3": {"Vzz_1e21_V_per_m2": 3.43, "asymmetry": 0.26}, "C4": {"Vzz_1e21_V_per_m2": -2.18, "asymmetry": 0.29}, "C5": {"Vzz_1e21_V_per_m2": 3.58, "asymmetry": 0.24}, "C6": {"Vzz_1e21_V_per_m2": -2.02, "asymmetry": 0.48}, "C7": {"Vzz_1e21_V_per_m2": -2.4, "asymmetry": 0.38}, "C8": {"Vzz_1e21_V_per_m2": 2.7, "asymmetry": 0.18}, "C9": {"Vzz_1e21_V_per_m2": 2.78, "asymmetry": 0.19}, "C10": {"Vzz_1e21_V_per_m2": -1.98, "asymmetry": 0.09}, "C11": {"Vzz_1e21_V_per_m2": -2.0, "asymmetry": 0.08}, "C12": {"Vzz_1e21_V_per_m2": -2.0, "asymmetry": 0.04}, "O1": {"Vzz_1e21_V_per_m2": -12.0, "asymmetry": 0.79, "isotope": "17O", "quadrupole_coupling_size_MHz": 7.42, "highest_NQR_line_MHz": 2.03}, "O2": {"Vzz_1e21_V_per_m2": 10.6, "asymmetry": 0.99, "isotope": "17O", "quadrupole_coupling_size_MHz": 6.57, "highest_NQR_line_MHz": 1.74}, "O3": {"Vzz_1e21_V_per_m2": -10.9, "asymmetry": 0.79, "isotope": "17O", "quadrupole_coupling_size_MHz": 6.76, "highest_NQR_line_MHz": 1.85}, "O4": {"Vzz_1e21_V_per_m2": -13.1, "asymmetry": 0.5, "isotope": "17O", "quadrupole_coupling_size_MHz": 8.12, "highest_NQR_line_MHz": 2.33}, "O5": {"Vzz_1e21_V_per_m2": -11.1, "asymmetry": 0.79, "isotope": "17O", "quadrupole_coupling_size_MHz": 6.88, "highest_NQR_line_MHz": 1.88}, "N1": {"Vzz_1e21_V_per_m2": -3.15, "asymmetry": 0.87, "Vzz_axis": "at 90° to the line to its nearest atom, an H", "isotope": "14N", "quadrupole_coupling_size_MHz": 1.56, "highest_NQR_line_MHz": 1.51}, "N2": {"Vzz_1e21_V_per_m2": -3.58, "asymmetry": 0.65, "Vzz_axis": "at 90° to the line to its nearest atom, an H", "isotope": "14N", "quadrupole_coupling_size_MHz": 1.77, "highest_NQR_line_MHz": 1.62}, "N3": {"Vzz_1e21_V_per_m2": -5.64, "asymmetry": 0.34, "Vzz_axis": "at 52° to its shortest bond (to C)", "isotope": "14N", "quadrupole_coupling_size_MHz": 2.79, "highest_NQR_line_MHz": 2.33}, "N4": {"Vzz_1e21_V_per_m2": -5.46, "asymmetry": 0.35, "Vzz_axis": "at 52° to its shortest bond (to C)", "isotope": "14N", "quadrupole_coupling_size_MHz": 2.7, "highest_NQR_line_MHz": 2.26}, "H1": {"Vzz_1e21_V_per_m2": 2.67, "asymmetry": 0.14, "isotope": "2H", "quadrupole_coupling_size_MHz": 0.184, "highest_NQR_line_MHz": 0.145}, "H2": {"Vzz_1e21_V_per_m2": 2.78, "asymmetry": 0.16, "isotope": "2H", "quadrupole_coupling_size_MHz": 0.192, "highest_NQR_line_MHz": 0.152}, "H3": {"Vzz_1e21_V_per_m2": 2.94, "asymmetry": 0.1, "isotope": "2H", "quadrupole_coupling_size_MHz": 0.203, "highest_NQR_line_MHz": 0.157}, "H4": {"Vzz_1e21_V_per_m2": 2.99, "asymmetry": 0.09, "isotope": "2H", "quadrupole_coupling_size_MHz": 0.207, "highest_NQR_line_MHz": 0.16}, "H5": {"Vzz_1e21_V_per_m2": 3.28, "asymmetry": 0.12, "isotope": "2H", "quadrupole_coupling_size_MHz": 0.227, "highest_NQR_line_MHz": 0.177}, "H6": {"Vzz_1e21_V_per_m2": 3.4, "asymmetry": 0.12, "isotope": "2H", "quadrupole_coupling_size_MHz": 0.235, "highest_NQR_line_MHz": 0.183}, "H7": {"Vzz_1e21_V_per_m2": 2.93, "asymmetry": 0.04, "isotope": "2H", "quadrupole_coupling_size_MHz": 0.202, "highest_NQR_line_MHz": 0.154}, "H8": {"Vzz_1e21_V_per_m2": 2.92, "asymmetry": 0.09, "isotope": "2H", "quadrupole_coupling_size_MHz": 0.202, "highest_NQR_line_MHz": 0.156}, "H9": {"Vzz_1e21_V_per_m2": 2.93, "asymmetry": 0.04, "isotope": "2H", "quadrupole_coupling_size_MHz": 0.203, "highest_NQR_line_MHz": 0.154}, "H10": {"Vzz_1e21_V_per_m2": 2.82, "asymmetry": 0.09, "isotope": "2H", "quadrupole_coupling_size_MHz": 0.195, "highest_NQR_line_MHz": 0.151}, "H11": {"Vzz_1e21_V_per_m2": 2.97, "asymmetry": 0.08, "isotope": "2H", "quadrupole_coupling_size_MHz": 0.205, "highest_NQR_line_MHz": 0.158}, "H12": {"Vzz_1e21_V_per_m2": 2.98, "asymmetry": 0.09, "isotope": "2H", "quadrupole_coupling_size_MHz": 0.206, "highest_NQR_line_MHz": 0.159}, "S": {"Vzz_1e21_V_per_m2": 15.5, "asymmetry": 0.47, "isotope": "33S", "quadrupole_coupling_size_MHz": 26.0, "highest_NQR_line_MHz": 13.5}}}, "ground_state": {"method": "r²SCAN+rVV10", "program": "dft", "energy_above_hull_meV_per_atom": 203, "magnetic_order": "none"}, "notes_on_the_results": {"notes": ["By Löwdin's projections, N2's p orbital along the axis of Vzz holds 1.47 electrons, and the two across it 1.26 each on average; N3's p orbital along the axis of Vzz holds 1.57 electrons, and the two across it 1.22 each on average; N4's p orbital along the axis of Vzz holds 1.56 electrons, and the two across it 1.23 each on average. These counts move charge from anions to cations, so they compare only between sites with like neighbours, and to about 0.03 electron. In our tests such counts followed large changes of a gradient, but not always those of about 10%.", "Where the asymmetry is near 1, Vzz's sign and axis say little.", "The remaining notes are on the crystal's structure and ground state.", "Its volume ends 5% smaller than in the measured structure from which it began. The calculation leaves out thermal and zero-point expansion."]}, "run_times": {"this_property": ["r²SCAN+rVV10 single point with electric field gradients (70 atoms, 60 k-points): 39 s on 16 vCPUs (AMD EPYC).", "r²SCAN+rVV10 single point (70 atoms, 60 k-points): 63 s on 16 vCPUs (AMD EPYC).", "Together these used 27 vCPU-minutes."]}}